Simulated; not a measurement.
{"formula": "BaNd2CoO5", "space_group": "Immm", "property": "band gap and magnetic moments under pressure", "method": {"name": "r²SCAN+U (U = 2.3 eV on Co), from cells of slightly less and more volume with the shape and atoms relaxed, at 0 K", "program": "our DFT code", "known_error": "In our tests of r²SCAN on nine mostly stiff crystals without moments, the gap's dE/d ln V was on average 1.0 eV from the measured one and its dE/dP 7 meV per GPa, though a soft crystal's error per GPa can be many times that, and those tests say nothing of a magnet's slopes; none of those tests used our PAW files with 4f in the core."}, "notes": ["With 4f held in the core, the band edges are those of the other electrons, and the real crystal may have a 4f level between them.", "The remaining notes are on the crystal's structure and ground state.", "Nd is calculated as trivalent, with its 4f electrons held in the core, so their moment and levels are left out. Its PAW file is pslibrary's, regenerated with an added f projector that was set by agreement with VASP.", "In our tests on oxides, the gap in r²SCAN with a U missed measured ones by 0.5 eV on average, and was about as often too wide as too narrow.", "r²SCAN+U can choose the wrong magnetic order, or give one to a crystal that really has none."], "structure": {"cell": {"a": 3.818, "b": 5.963, "c": 11.87}, "sites": [["Ba", "2a", 0, 0, 0], ["Nd", "4j", 0.5, 0, 0.2971], ["Co", "2c", 0.5, 0.5, 0], ["O", "2d", 0.5, 0, 0.5], ["O", "8l", 0, 0.2428, 0.3543]], "relaxed_in": "r²SCAN+U (U = 2.3 eV on Co)", "starting_structure": "a measured one from the Crystallography Open Database"}, "values": {"gap_slope_with_pressure_meV_per_GPa": -35.0, "gap_slope_with_log_volume_eV": 4.53, "least_direct_gap_slope_with_log_volume_eV": 4.53, "log_moment_slope_with_log_volume": 0.05, "hydrostatic_bulk_modulus_GPa": 130}, "ground_state": {"method": "r²SCAN+U", "program": "our DFT code", "energy_above_hull_meV_per_atom": 0, "band_gap_eV": 2.22, "magnetic_order_without_4f_moments": "antiferromagnetic"}, "notes_on_the_results": {"notes": ["With 2% less and more volume (steps of 0.02 in ln V), and the shape and atoms relaxed, in the same magnetic order, the pressure changes by +2.70 and −2.48 GPa, which is a bulk modulus of 130 GPa. Each 1% of volume changes a by 0.30%, b by 0.37% and c by 0.33%.", "The r²SCAN+U gap changes by −92 meV when squeezed and by +89 meV when stretched, so dE/d ln V is 4.53 eV and dE/dP is −35.0 meV per GPa.", "The gap stays direct, so the least direct gap has nearly the same slope.", "The integral of the spin density's size, which is 0.33 μB per atom, changes by −0.10% when squeezed and by +0.10% when stretched, so d ln m/d ln V is 0.05."]}, "run_times": {"this_property": ["Our DFT code, r²SCAN+U relaxation in a fixed cell, 7 runs (18 atoms, 162 k-points, spin-polarised): from 24 s (1 step) to 68 s (5 steps) on 16 vCPUs (AMD EPYC), summing to 5.1 min.", "Our DFT code, r²SCAN+U single point with band energies, 3 runs (18 atoms, 162 k-points, bands at 51 k-points, spin-polarised): 26 to 42 s each on 16 vCPUs (AMD EPYC), summing to 1.7 min.", "Together these used 1.8 vCPU-hours."]}}